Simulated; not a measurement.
{"formula": "MgPtO2", "space_group": "Cmmm", "property": "band gap", "method": {"name": "HSE06, without phonons or spin–orbit coupling", "program": "dft", "known_error": "In our tests HSE06 left no gap in two magnets that are measured to have one of about 1 eV or more."}, "notes": ["The calculation keeps the crystal's symmetry, so it could miss a gap that needs orbitals or charges to order, or atoms to pair.", "The remaining notes are on the crystal's structure and ground state.", "Without a U, r²SCAN can turn an insulating oxide or halide with moments into a metal.", "r²SCAN can give a metal moments that are too large, or that the real one lacks, and can choose the wrong order."], "caution": "The crystal's structure or ground state is in some doubt; see the notes after the results.", "structure": {"cell": {"a": 5.37, "b": 11.273, "c": 2.966}, "sites": [["Mg", "4e", 0.25, 0.25, 0], ["Pt", "2c", 0.5, 0, 0.5], ["Pt", "2d", 0, 0, 0.5], ["O", "4i", 0, 0.1176, 0], ["O", "4j", 0, 0.3186, 0.5]], "relaxed_in": "r²SCAN", "starting_structure": "a calculated one from the Alexandria database"}, "values": {"band_gap_eV": 0.0}, "ground_state": {"method": "r²SCAN", "program": "dft", "energy_above_hull_meV_per_atom": 89, "band_gap_eV": 0.0, "band_gap_with_spin_orbit_eV": 0.0, "magnetic_order": "ferromagnetic", "kind_of_order_is_decided_in_this_method": false}, "notes_on_the_results": {"notes": ["Neither spin has a gap at the Fermi level in HSE06.", "The remaining notes are on the crystal's structure and ground state.", "The moments vanish in a run with spin–orbit coupling, so the magnetic order that is given may exist only without it."]}, "run_times": {"this_property": ["HSE06 single point with band energies (8 atoms, 150 k-points, bands at 6 k-points, spin-polarised): 41 s on 16 vCPUs (AMD EPYC).", "PBEsol+U single point (8 atoms, 32 k-points, spin-polarised): 5 s on 4 vCPUs (AMD EPYC).", "HSE06 single point (8 atoms, 150 k-points, spin-polarised): 35 s on 16 vCPUs (AMD EPYC).", "Together these used 21 vCPU-minutes."]}}